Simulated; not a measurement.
{"formula": "KYS2", "space_group": "R-3m", "property": "spin–orbit splittings at the band edges", "method": {"name": "r²SCAN with spin–orbit coupling", "program": "dft", "known_error": "In our tests on 11 semiconductors with no atom heavier than tellurium, r²SCAN's split-off energies were typically 5% under the measured ones (in Carrier and Wei, arXiv:cond-mat/0403409), while its gaps are usually too narrow, and its spin splittings have had only one test against measurement (Sakano et al., arXiv:1205.3005)."}, "notes": ["The bands, and so the gap, were made self-consistent with spin–orbit coupling, with no atom moved.", "The crystal has an inversion, which with time reversal keeps every level twofold, so no band's spins are split.", "Coordinates of k are in the reciprocal axes of the conventional cell.", "The remaining notes are on the crystal's structure and ground state.", "The gap in r²SCAN+rVV10 is typically 20 to 30% too narrow, by our tests."], "structure": {"cell": {"a": 4.025, "c": 21.805}, "sites": [["K", "3a", 0, 0, 0], ["Y", "3b", 0, 0, 0.5], ["S", "6c", 0, 0, 0.2348]], "relaxed_in": "r²SCAN+rVV10", "starting_structure": "a measured one from the Crystallography Open Database"}, "values": {"r²SCAN_gap_without_the_coupling_eV": 2.71, "r²SCAN_gap_with_the_coupling_eV": 2.67, "valence_top_at": "Γ", "conduction_bottom_at": "zone-boundary point k = (0, 0.5, 1)", "valence_spin_splitting_meV": 0, "valence_spin_splitting_coefficient_α_eV_Å": 0, "conduction_spin_splitting_meV": 0, "conduction_spin_splitting_coefficient_α_eV_Å": 0}, "measured": ["Measured on KYS2 (R-3m): band gap 4.01 eV (doped, band edge in photoluminescence excitation)."], "ground_state": {"method": "r²SCAN+rVV10", "program": "dft", "energy_above_hull_meV_per_atom": 0, "magnetic_order": "none"}, "notes_on_the_results": {"notes": ["Without the coupling, the valence edge at Γ has three levels within 268 meV. With it, the second pair of levels there lies 64 meV lower than the first, and the third 313 meV lower. The closest fit to one threefold level has a split-off energy of 108 meV. That doesn't count as a value, since unrelated levels can fit an energy so far under their spread by chance.", "Without the coupling, the conduction edge isn't a threefold level that lies clear of the other bands, so it gets no split-off energy."]}, "run_times": {"this_property": ["r²SCAN single point, 2 runs (4 atoms): 3 s (108 k-points) and 5 s (400 k-points) on 4 vCPUs (AMD EPYC).", "r²SCAN single point with band energies, 2 runs (4 atoms, 108 k-points): 5 s (bands at 8 k-points) and 6 s (bands at 68 k-points) on 4 vCPUs (AMD EPYC).", "r²SCAN+SOC single point with band energies (4 atoms, 108 k-points, with a search for the band edges over many further k-points): 4 s on 16 vCPUs (AMD EPYC).", "Together these used 2.3 vCPU-minutes."]}}